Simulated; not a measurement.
{"formula": "BiPS4", "space_group": "Ibca", "property": "point defect", "of": {"defect": "O on S's site", "site": ["S", "16f", 0.2404, 0.1738, 0.0864]}, "method": {"name": "r²SCAN+rVV10 supercell at one k-point, searched from several starting structures in PBEsol, corrected for its size, and set against HSE06's band edges", "program": "VASP 6.6.1, with our DFT code for the band edges and the permittivity, and pydefect 0.10.1 for the correction", "known_error": "This sort of defect wasn't checked systematically, but donors' levels deeper than 0.1 eV were 0.4 eV from measured ones on average, and anion vacancies' 0.6 eV; formation energies were 0.5 eV off for Schottky and Frenkel pairs, nearly all in halides, and a like calculation of neutral oxygen vacancies was 0.8 eV off."}, "notes": ["The remaining notes are on the crystal's structure and ground state.", "Without spin–orbit coupling, the gap in r²SCAN+rVV10 of a compound of Pb, Bi or Po can be far wider than the real one, as it is in PbTe and Bi₂Te₃.", "With spin–orbit coupling a gap in r²SCAN+rVV10 is usually too narrow, so it needn't be nearer the real one than the gap without."], "caution": "Some of these results are doubtful; see the notes after them.", "values": {"host_band_gap_eV": 2.29, "stable_charges": [2, 0], "transition_levels": [{"charges": "+2/0", "above_valence_band_eV": 0.88, "below_conduction_band_eV": 1.41}], "formation_energy_with_fermi_level_at_valence_band_top_eV": {"+2": -1.39, "0": 0.37, "-1": 2.97, "-2": 5.34}, "formation_energy_with_fermi_level_in_mid_gap_eV": 0.37, "growth_for_these_energies": {"favours_the_defect": "most", "chemical_potentials_from_elements_at_0_K_eV": {"O": -2.67, "S": 0.0}, "in_equilibrium_with": ["solid Bi₂S₃ from the Materials Project", "solid BiP₃O₉ from the Materials Project"]}}, "structure": {"cell": {"a": 11.058, "b": 10.6, "c": 19.535}, "sites": [["Bi", "8e", 0, 0.25, 0.1059], ["Bi", "8e", 0, 0.25, 0.3624], ["P", "8c", 0.0366, 0, 0.25], ["P", "8d", 0.25, 0.2814, 0], ["S", "16f", 0.0707, 0.0046, 0.6646], ["S", "16f", 0.0958, 0.1108, 0.4964], ["S", "16f", 0.1409, 0.1584, 0.2578], ["S", "16f", 0.2404, 0.1738, 0.0864]], "relaxed_in": "r²SCAN+rVV10", "starting_structure": "a measured one from the Crystallography Open Database"}, "ground_state": {"method": "r²SCAN+rVV10", "program": "our DFT code", "energy_above_hull_meV_per_atom": 0, "magnetic_order": "none"}, "notes_on_the_results": {"notes": ["Charges from +2 to −2 were calculated, in a supercell of 48 atoms whose images lie 10.6 Å apart. There, at one mean-value k-point, away from Γ, VASP relaxed 19 defect structures with PBEsol, and then, with r²SCAN+rVV10, the best at each charge that the defect held. A relaxation stops, often at its first step in the second functional, once it is predicted to gain under 4 meV more in the first or 8 meV in the second, and that gain is counted. One that runs out of steps may have up to 50 meV left. The size correction (after Kumagai and Oba) uses a static permittivity taken as 25 to 96 by axis. In our DFT code's perturbation theory with r²SCAN a polar vibration is too near zero in frequency to fix the permittivity, and that vibration is taken as real and very soft. Of three sites it is on the one that is lowest at a charge of 0, by 0.09 and 0.15 eV in PBEsol. Its other charges were started only there, and on another site its levels may differ. Of the four sites that S has, only three were calculated.", "Aligned by the mean electrostatic potential, HSE06's valence-band top lies 0.38 eV below r²SCAN+rVV10's, and its conduction-band bottom 0.13 eV above r²SCAN+rVV10's, whose gap is 1.78 eV with the supercell's settings. These values leave out spin–orbit coupling, which narrows the ground state's gap by 0.38 eV. Unless it is said below, a deep level stays put while those edges move, so its depth changes by that edge's shift.", "The level (+2/0) takes more than one electron at once (negative U), and there the charge +1 lies 0.54 eV higher with its hole self-trapped (and its self-interaction taken out). No negative state was found to be stable in the gap (though the crossing (0/−1) lies only 0.32 eV inside the conduction band).", "At a charge of 0, it has 1 P at 1.55 Å and 1 Bi at 2.33 Å, where S had 1 P at 2.04 Å and 1 Bi at 2.80 Å, and lies 0.5 Å off the site. At a charge of +2, it has 1 P at 1.52 Å and 1 Bi at 2.40 Å, where S had 1 P at 2.04 Å and 1 Bi at 2.80 Å, and lies 1.2 Å off the site, and one S atom has moved 1.0 Å away from the defect's site, and two S have formed a bond of 2.05 Å.", "At a charge of −2 it or the atoms near it can rearrange, but the best such structure that was found misses being stable by 0.40 eV where it comes nearest: it has 1 P at 1.53 Å and 1 Bi at 2.91 Å, where S had 1 P at 2.04 Å and 1 Bi at 2.80 Å, and lies 0.7 Å off the site.", "At a charge of +2 at least one starting structure didn't settle, or rearranged the whole cell, and is left out.", "These further numbers aren't settled. The distortion that traps the hole costs 0.90 eV, so that its light would peak at 1.05 eV.", "With the Fermi level at the valence-band top, the formation energy is 0.03 eV at a charge of +1. By these runs that charge is never stable.", "O₂ is taken as no richer than at 1000 K and 1 bar, and all else is at 0 K. With the Fermi level less than 0.69 eV above the valence-band top its energy is below zero, so it would form until it had pushed the Fermi level back.", "At a charge of −1, where it isn't stable, the last carriers may be the band's own, which only so small a cell holds near the defect. An electron that might trap itself beside it wasn't sought. Only the nearest neighbours are listed, so longer bonds may be left out.", "The remaining notes are on the crystal's structure and ground state.", "An estimate puts this formula's other structure higher. It rests on a stored DFT result in our DFT code's r²SCAN+D4, shifted by a fit to the scale of our DFT code's r²SCAN+rVV10. Only the shift depends on a structure that a learned potential relaxed.", "The ground state's band edges weren't searched for again with spin–orbit coupling, so its gap with that may be too wide."]}, "run_times": {"this_property": ["Our DFT code, r²SCAN single point (48 atoms, 12 k-points): 49 s on 4 vCPUs (AMD EPYC).", "Our DFT code, r²SCAN single point (48 atoms, 32 k-points): 18 s on 16 vCPUs (AMD EPYC).", "Our DFT code, r²SCAN single point with band energies, 4 runs (48 atoms): from 14 s (12 k-points, bands at 4 k-points) to 41 s (12 k-points, bands at 37 k-points) on 16 vCPUs (AMD EPYC), summing to 89 s.", "Our DFT code, HSE06 single point with band energies (48 atoms, 9 k-points, bands at 2 k-points): 4.8 min on 32 vCPUs (AMD EPYC).", "Our DFT code, r²SCAN DFPT Γ-point phonons, permittivity and Born charges with their ground state (48 atoms, 16 k-points, further k-points of its own for the field's response): 6.0 min on 16 vCPUs (AMD EPYC).", "Our DFT code, r²SCAN DFPT Γ-point phonons with their ground state (48 atoms, 72 k-points): 21 min on 16 vCPUs (AMD EPYC).", "pydefect, finite-size charge corrections, 24 runs: 2 to 6 s each on 4 vCPUs (AMD EPYC), summing to 63 s.", "Its runs, timed or not, include those on the perfect crystal, and any on an element, but not those behind its hull of competing phases."]}}